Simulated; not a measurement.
{"formula": "Sc4C2O", "space_group": "R-3m", "property": "phonon-limited electrical resistivity", "method": {"name": "An attempt at harmonic phonons and their coupling to the electrons by linear response in r²SCAN, without spin–orbit coupling, and then at the Boltzmann equation, whose result our own script scales to the converged plasma energy", "program": "dft", "known_error": "In our tests, several metals that have been made had an imaginary phonon in PBEsol, and of the 48 that didn't, three had one in r²SCAN."}, "notes": ["The DFT code relaxed the crystal again in r²SCAN, where its volume is the same. Linear response gave its harmonic phonons and their coupling to the electrons, on a mesh that stands for a supercell 13 Å wide. The electrons' smearing of 0.4 eV, with which the phonons were calculated, can hide a weak charge-density wave. For the sums over the Fermi surface, the phonons and their coupling were interpolated onto a much denser mesh."], "caution": "Some of these results are doubtful; see the notes after them.", "structure": {"cell": {"a": 3.275, "c": 32.871}, "sites": [["Sc", "6c", 0, 0, 0.1164], ["Sc", "6c", 0, 0, 0.2926], ["C", "6c", 0, 0, 0.4138], ["O", "3a", 0, 0, 0]], "relaxed_in": "r²SCAN", "starting_structure": "a calculated one from the Alexandria database"}, "values": {"resistivity_300K_microohm_cm": null}, "ground_state": {"method": "r²SCAN", "program": "dft", "energy_above_hull_meV_per_atom": 24, "magnetic_order": "none"}, "notes_on_the_results": {"notes": ["No value is given. Its phonons are real at the calculated wavevectors but come out imaginary between them, as they do in a crystal that is nearly unstable, or on a mesh that is too coarse. One such is 2.6i meV, which may be a real instability or the interpolation's fault. There were 4 runs, in which the phonons' mesh, the k-points and the Fermi surface's mesh stood for supercells of the following widths. At 13, 39 and 105 Å, some phonons came out imaginary between the calculated wavevectors, and λ was 0.16. At 14, 29 and 116 Å, some phonons came out imaginary between the calculated wavevectors. At 17, 34 and 103 Å, the same happened. At 22, 44 and 131 Å, the same happened. No larger mesh was tried, by our limits on a calculation's memory and time. The last run that gave numbers is the one at 13, 39 and 105 Å.", "The run's numbers follow all the same. They may be far off.", "By the Boltzmann equation, phonons give a perfect crystal 20.3 μΩ cm at 300 K, as the inverse of its mean conductivity. It is 14.0 in the plane of a and b, and 212 along c.", "Carriers, in r²SCAN: a plasma energy of 2.75 eV, 0.31 states per eV per atom at the Fermi level, and a root mean square speed of 0.37 × 10⁶ m/s. The plasma energy is a root mean square over directions. It is 3.32 in the plane of a and b, and 0.871 along c.", "Scattering: λ = 0.16, and λ_tr = 0.16 with each collision counted by how much it turns the current. Half of λ_tr comes from phonons under 36.7 meV. The lifetime, by Drude's formula, is 31.8 fs.", "In μΩ cm, the resistivity is 1207 λ_tr over the square of the plasma energy in eV, times 0.81 for how fully 300 K excites the phonons, and times 0.98 for the rest: the current favours the states that scatter least, and the bands change within kT of the Fermi level. With only the temperature and the phonons' excitation changed, as in Ziman's formula, it rises by 0.458% per K at 300 K, and falls to 1.46 μΩ cm at 77 K, where that formula errs high. Half of the resistivity at 77 K comes from phonons under 21.1 meV.", "The mean free path, weighted by the current, is 12.6 nm. A square wire 8 nm wide along a, the best of three directions at right angles, would have 26.8 μΩ cm, if its walls scatter every electron diffusely. Wires in other directions may differ: in our two tests on cubic metals, they gave up to 7% more in NiAl, and about twice as much in ReO₃.", "By Drude's formula, the resistivity is scaled from the plasma energy on the Fermi surface's mesh to the converged one. The mean free path isn't scaled, and its change with the mesh isn't given. With an eighth of the points on the mesh for the Fermi surface, the resistivity comes out within 1%, and the wire's differs by under 1%. The full mesh's density of states is within 3% of the converged one. These numbers are from the run at 13, 39 and 105 Å. At q = (0, 0, 1.5) and q = (0.5, 0, 0.5) in the reciprocal axes of the cell that is given, where a distortion would double the primitive cell, the phonons are merely interpolated, so an instability there could be missed. The usual correction of the interpolated phonons, from a finer mesh of k-points, couldn't be had, so they are interpolated plainly, which can put λ a fifth or more off."]}, "run_times": {"this_property": ["r²SCAN single point, 2 runs (7 atoms): 6 s (98 k-points) and 25 s (1,024 k-points) on 4 vCPUs (Intel Xeon).", "r²SCAN relaxation (7 atoms, 432 k-points, 3 steps): 20 s on 4 vCPUs (Intel Xeon).", "r²SCAN DFPT electron–phonon coupling with its ground state, Boltzmann resistivity and Eliashberg equations (7 atoms, 432 k-points, 16-point q-mesh, 8,192-point fine k- and q-mesh): 11 min on 60 vCPUs (Intel Xeon).", "r²SCAN DFPT electron–phonon coupling with its ground state, Boltzmann resistivity and Eliashberg equations, completed despite an imaginary phonon, 3 runs (7 atoms): from 37 min (200 k-points, 25-point q-mesh, 12,800-point fine k- and q-mesh) to 2.2 h (800 k-points, 100-point q-mesh, 21,600-point fine k- and q-mesh) on 60 vCPUs (Intel Xeon), summing to 4.1 h.", "Together these used 256 vCPU-hours."]}}